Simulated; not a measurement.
{"formula": "BaAl2Te4", "space_group": "P4/nbm", "property": "point defect", "of": {"defect": "Te on Al's site", "site": ["Al", "2d", 0.75, 0.25, 0.5]}, "method": {"name": "DD-RSH-CAM supercell at one k-point, with the atoms held where r²SCAN+rVV10 left them after a search in PBEsol, and corrected for its size", "program": "VASP 6.6.1, with our DFT code for the band gap and the permittivities, and pydefect 0.10.1 for the correction", "known_error": "This sort of defect wasn't checked systematically, but donors' levels deeper than 0.1 eV were 0.4 eV from measured ones on average, and anion vacancies' 0.2 eV."}, "notes": ["Charges from +3 to −3 were calculated, in a supercell of 56 atoms whose images lie 13.4 Å apart. There, at one mean-value k-point, away from Γ, VASP relaxed 29 defect structures with PBEsol, and then, with r²SCAN+rVV10, the best at each charge that the defect held. A relaxation stops, often at its first step in the second functional, once it is predicted to gain under 4 meV more in the first or 8 meV in the second, and that gain is counted. One that runs out of steps may have up to 50 meV left. The size correction (after Kumagai and Oba) uses a static permittivity of 8.7 to 10.6 by axis. Of two sites it is on the one that is lowest at a charge of +3, by 0.15 eV in PBEsol. Its other charges were started only there, and on another site its levels may differ.", "VASP then ran DD-RSH-CAM on seven of the defect's structures and on the perfect cell, with the atoms held. Those are the states that were stable in r²SCAN or might become so, and the hybrid hasn't tested any other charge. The valence-band top is the perfect cell's highest level, moved by r²SCAN's step from its k-point to the true top, and the gap of 2.6 eV is DD-RSH-CAM's by our DFT code. These values leave out spin–orbit coupling, which narrows the ground state's gap by 0.24 eV. DD-RSH-CAM's share of exact exchange falls from 100% at short range to 16% at long range, which is the inverse of the crystal's electronic permittivity, and is half way between at 0.4 Å.", "The remaining notes are on the crystal's structure and ground state.", "The gap in r²SCAN+rVV10 is typically 20 to 30% too narrow, by our tests.", "With spin–orbit coupling a gap in r²SCAN+rVV10 is usually too narrow, so it needn't be nearer the real one than the gap without."], "caution": "Some of these results are doubtful; see the notes after them.", "structure": {"origin_choice": 2, "cell": {"a": 8.551, "c": 6.709}, "sites": [["Ba", "2a", 0.25, 0.25, 0], ["Al", "2c", 0.75, 0.25, 0], ["Al", "2d", 0.75, 0.25, 0.5], ["Te", "8m", 0.0821, 0.9179, 0.2513]], "relaxed_in": "r²SCAN+rVV10", "starting_structure": "a measured one from the Crystallography Open Database"}, "values": {"host_band_gap_eV": 2.6, "stable_charges": [2, 1, 0, -1, -2, -3], "transition_levels": [{"charges": "+2/+1", "above_valence_band_eV": 0.25, "below_conduction_band_eV": 2.36}, {"charges": "+1/0", "above_valence_band_eV": 1.25, "below_conduction_band_eV": 1.35}, {"charges": "0/-1", "above_valence_band_eV": 1.66, "below_conduction_band_eV": 0.95}, {"charges": "-1/-2", "above_valence_band_eV": 2.34, "below_conduction_band_eV": 0.27}, {"charges": "-2/-3", "above_valence_band_eV": 2.46, "below_conduction_band_eV": 0.15}]}, "ground_state": {"method": "r²SCAN+rVV10", "program": "our DFT code", "energy_above_hull_meV_per_atom": 0, "magnetic_order": "none"}, "notes_on_the_results": {"notes": ["As the Fermi level rises through the gap, the defect's charge goes from +2 to +1, then 0, then −1, then −2, then −3. (+2/+1) lies 0.25 eV above the valence-band top and 2.36 eV below the conduction-band bottom. (+1/0) lies 1.25 eV above the valence-band top and 1.35 eV below the conduction-band bottom. (0/−1) lies 1.66 eV above the valence-band top and 0.95 eV below the conduction-band bottom. (−1/−2) lies 2.34 eV above the valence-band top and 0.27 eV below the conduction-band bottom. (−2/−3) lies 2.46 eV above the valence-band top and 0.15 eV below the conduction-band bottom.", "Counting from the valence-band top, the study from r²SCAN+rVV10's energies, in HSE06's gap of 2.3 eV, has (+2/+1) at 0.06 eV; (+1/0) at 1.13 eV; (0/−1) at 1.57 eV; (−1/−2) at 1.95 eV. That puts (+2/+1) 2.19 eV, (+1/0) 1.12 eV, (0/−1) 0.68 eV and (−1/−2) 0.30 eV below HSE06's conduction-band bottom.", "At a charge of +2, with one unpaired electron and 67% of the atoms' spin on four Te, it has 4 Te at 2.86 to 2.89 Å, where Al had 4 Te at 2.63 Å. At a charge of +1, it has 4 Te at 2.89 Å, where Al had 4 Te at 2.63 Å. At a charge of 0, with one unpaired electron and 84% of the atoms' spin on two Te, it has 4 Te at 2.87 to 3.27 Å and 1 Al at 3.37 Å, where Al had 4 Te at 2.63 Å and 1 Al at 3.35 Å, and lies 0.5 Å off the site. At a charge of −1, it has 3 Te at 2.83 to 2.89 Å and 1 Al at 3.25 Å, where Al had 4 Te at 2.63 Å and 1 Al at 3.35 Å (of which 1 Te is now 3.67 Å away), and lies 0.8 Å off the site. At a charge of −2, with one unpaired electron and 86% of the atoms' spin on three Te, it has 2 Te at 2.82 Å, where Al had 4 Te at 2.63 Å (of which 2 Te are now 4.33 to 4.39 Å away), and lies 2.4 Å off the site.", "That near the valence-band top, and at so high a charge, (+2/+1) may not lie in the gap at all, given the error of the correction for the cell's size. That near the conduction-band bottom, and at so high a charge, (−1/−2) and (−2/−3) may not lie in the gap at all, given the error of the correction for the cell's size.", "At a charge of −2 it has moved so far that it is really an interstitial beside a vacancy. Only the nearest neighbours are listed, so longer bonds may be left out.", "The charge −2 is stable by only 0.06 eV, which is within this method's error, so it may not be stable at all."]}, "run_times": {"this_property": ["Our DFT code, r²SCAN DFPT permittivity and Born charges with their ground state (14 atoms, 36 k-points, further k-points of its own for the field's response): 49 s on 16 vCPUs (AMD EPYC).", "Our DFT code, RPA@r²SCAN dielectric matrix at one q-point with its ground state (14 atoms, 2 k-points, 2,046 empty bands, 150 eV screening cutoff): 68 s on 16 vCPUs (AMD EPYC).", "Our DFT code, DD-RSH-CAM single point (14 atoms, 36 k-points): 2.6 min on 16 vCPUs (AMD EPYC).", "Our DFT code, DD-RSH-CAM's screened stand-in single point with band energies (14 atoms, 36 k-points, bands at 1 k-point): 2.7 min on 16 vCPUs (Intel Xeon).", "Our DFT code, r²SCAN single point, 2 runs (14 atoms): 11 s (24 k-points) and 13 s (72 k-points) on 4 vCPUs (AMD EPYC).", "Our DFT code, r²SCAN single point with band energies (14 atoms, 24 k-points, bands at 34 k-points): 9 s on 16 vCPUs (AMD EPYC).", "Our DFT code, r²SCAN single point with band energies, 2 runs (14 atoms): 11 s (54 k-points, bands at 4 k-points) and 12 s (24 k-points, bands at 11 k-points) on 4 vCPUs (AMD EPYC).", "Our DFT code, HSE06 single point with band energies (14 atoms, 36 k-points, bands at 1 k-point): 1.8 min on 16 vCPUs (Intel Xeon).", "Our DFT code, r²SCAN DFPT Γ-point phonons, permittivity and Born charges with their ground state (14 atoms, 36 k-points, further k-points of its own for the field's response): 14 min on 4 vCPUs (AMD EPYC 7R32).", "pydefect, finite-size charge corrections, 38 runs: 2 to 3 s each on 4 vCPUs, summing to 88 s.", "Its runs, timed or not, include those on the perfect crystal, and the semilocal search for the defect's structures."]}}